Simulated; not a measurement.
{"formula": "InAlSe3", "space_group": "Cmc2_1", "property": "orbital make-up of the electronic states", "method": {"name": "r²SCAN+rVV10, with Löwdin's projections of the states", "program": "our DFT code", "known_error": "In our tests on 61 crystals, our DFT code and VASP agreed within 0.05 eV on a centre and 1 point on a share nine times in ten, but another choice of orbitals often changes a share by 10 to 60% of itself, and typically moves a centre by 0.1 eV, or by 0.3 for an early metal's d and 0.7 for a metal's p."}, "notes": ["Our DFT code projects the states on free atoms' orbitals, made orthogonal by Löwdin's method, and our own script averages over energy, so counts and shares are approximate.", "A shell's centre is the mean energy of the middle 80% of its filled states, over all its element's atoms, and its marks are the means around their 10% and 90% points. Its count includes its share of the bonds, so a formally empty shell has one too.", "Energies are from the valence-band top, and states are counted down to −17 eV. A shell may have gaps between its marks, so its centre is a mean and needn't be a level. Weight in a distant band can pull a mark far out, and the centre too.", "The shares of the highest filled and the lowest empty state are means over any states that are degenerate with them. Those within 0.3 eV can differ, since a flatter band nearby can outweigh that state.", "The rest of the states lies in shells that aren't named, such as most elements' outer s, or in no orbital, as between the atoms.", "These states are calculated without spin–orbit coupling, which would split In 5p and Se 4p.", "The remaining notes are on the crystal's structure and ground state.", "The gap in r²SCAN+rVV10 is typically 20 to 30% too narrow, by our tests."], "values": {"filled_shells": {"In 5s": {"electrons_per_atom": 1.0, "centre_eV": -5.55, "lower_mark_eV": -11.1, "upper_mark_eV": -3.0}, "In 5p": {"electrons_per_atom": 1.6, "centre_eV": null, "lower_mark_eV": null, "upper_mark_eV": -1.2}, "Al 3p": {"electrons_per_atom": 1.6, "centre_eV": null, "lower_mark_eV": null, "upper_mark_eV": -1.4}, "Se 4p": {"electrons_per_atom": 4.6, "centre_eV": -2.02, "lower_mark_eV": -4.8, "upper_mark_eV": -0.4}}, "shares_within_0.3_eV_of_the_valence_band_top_percent": {"Se 4p": 96, "In 5p": 1, "Al 3p": 1, "the rest": 3}, "shares_within_0.3_eV_of_the_conduction_band_bottom_percent": {"In 5s": 45, "Se 4p": 36, "Al 3p": 3, "In 5p": 2, "the rest": 15}, "shares_of_the_highest_filled_state_percent": {"Se 4p": 97, "In 5p": 1, "the rest": 2}, "shares_of_the_lowest_empty_state_percent": {"In 5s": 47, "Se 4p": 30, "Al 3p": 2, "In 5p": 1, "the rest": 20}}, "structure": {"cell": {"a": 3.927, "b": 20.327, "c": 6.438}, "sites": [["In", "4a", 0, 0.1652, 0], ["Al", "4a", 0, 0.3828, 0.0633], ["Se", "4a", 0, 0.0638, 0.7053], ["Se", "4a", 0, 0.2784, 0.2465], ["Se", "4a", 0, 0.3973, 0.6995]], "relaxed_in": "r²SCAN+rVV10", "starting_structure": "a calculated one from the Alexandria database"}, "ground_state": {"method": "r²SCAN+rVV10", "program": "our DFT code", "energy_above_hull_meV_per_atom": 8, "magnetic_order": "none"}, "notes_on_the_results": {"notes": ["Part of In 5p lies far down, among the s bands, which pull its lower mark down to −12.7 eV, and can pull its centre too, which comes out at −5.23 eV, so neither is given as a value.", "Part of Al 3p lies far down, among the s bands, which pull its lower mark down to −12.5 eV, and can pull its centre too, which comes out at −5.44 eV, so neither is given as a value.", "The remaining notes are on the crystal's structure and ground state.", "The crystal lies 8 meV per atom above another structure of this formula, one from the Materials Project in space group P6_1."]}, "run_times": {"this_property": ["Our DFT code, r²SCAN+rVV10 single point with density of states (10 atoms, 196 k-points, 2,025-point k-mesh for the density of states): 59 s on 16 vCPUs (AMD EPYC)."]}}